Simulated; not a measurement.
{"formula": "Rb2SrCaCl6", "space_group": "P2_1/c", "property": "effective masses", "method": {"name": "r²SCAN+rVV10 without spin–orbit coupling or phonons, as the bare bands' conductivity masses, averaged over each edge's carriers at 300 K", "program": "The DFT code and BoltzTraP2 26.3.1", "known_error": "We have no test on bands as narrow as its holes', whose masses depend strongly on the functional, and whose real carriers often hop as small polarons, while in our tests the electrons' masses of 12 semiconductors were 8% off HSE06's."}, "notes": ["A carrier's mass is the harmonic mean over directions.", "The distance to the next band is the least at one k-point, among the states within 0.1 eV of the edge.", "Spin–orbit coupling splits a degenerate valence top, and can make the holes' density-of-states mass lighter.", "Coordinates of k are in the reciprocal axes of the conventional cell.", "The remaining notes are on the crystal's structure and ground state.", "The gap of a halide in r²SCAN+rVV10 is typically 25 to 35% too narrow, by our tests."], "caution": "Some of these results are doubtful; see the notes after them.", "structure": {"cell": {"a": 7.417, "b": 7.785, "c": 13.025, "beta": 124.5}, "sites": [["Rb", "4e", 0.2719, 0.0673, 0.7506], ["Sr", "2a", 0, 0, 0], ["Ca", "2d", 0.5, 0, 0.5], ["Cl", "4e", 0.165, 0.0236, 0.2569], ["Cl", "4e", 0.2487, 0.6936, 0.0466], ["Cl", "4e", 0.3594, 0.2064, 0.048]], "relaxed_in": "r²SCAN+rVV10", "starting_structure": "a calculated one from the Alexandria database"}, "values": {"electron_mass_mₑ": 0.43, "electron_masses_by_direction_mₑ": {"along b": 0.42, "across that direction": 0.43}, "electron_density_of_states_mass_mₑ": 0.42, "effective_density_of_conduction_states_at_300_K_per_cm3": 6.9e+18, "conduction_bottom_at": "Γ", "distance_to_the_next_conduction_band_eV": 0.52, "hole_mass_mₑ": 14, "hole_masses_by_direction_mₑ": {"at 5° from a": 12, "at 5° from the normal to the ab plane": 14, "along b": 16}, "hole_density_of_states_mass_mₑ": 20, "effective_density_of_valence_states_at_300_K_per_cm3": 2.2e+21, "valence_top_at": "zone-boundary point k = (0.5, 0.5, −0.5)", "distance_to_the_next_valence_band_eV": 0.0}, "ground_state": {"method": "r²SCAN+rVV10", "program": "dft", "energy_above_hull_meV_per_atom": 19, "magnetic_order": "none"}, "notes_on_the_results": {"notes": ["Two bands meet at the valence top, to within 5 meV.", "With spin–orbit coupling the valence top is at Γ, so the holes' masses may differ from these.", "A check of the slopes at some points suggests that the interpolation makes the holes about 12% too heavy."]}, "run_times": {"this_property": ["r²SCAN+rVV10 single point with band energies, 6 runs (20 atoms, 18 k-points): from 12 s (bands at 34 k-points) to 47 s (bands at 320 k-points) on 16 vCPUs (Intel Xeon), summing to 2.8 min.", "r²SCAN+rVV10 single point with band energies (20 atoms, 18 k-points, bands at 1 k-point): 18 s on 4 vCPUs (Intel Xeon).", "BoltzTraP2, band interpolation and Boltzmann transport (20 atoms, 19 bands, 518 irreducible k-points): 14 s on 4 vCPUs (Intel Xeon).", "Together these used 47 vCPU-minutes."]}}